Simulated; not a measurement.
{"material": "amorphous SiO₂/largely crystalline HfO₂ with an oxide layer of Y, at 3.6×10¹⁴ cations/cm²", "family": "thinner and thicker dipole layers between amorphous silica and largely crystalline hafnia", "design": {"dopant": "Y", "codopant": null, "share": 50, "cations": 4}, "added_cations_1e14_per_cm2": {"Y": 3.63}, "method": "Learned potentials made this structure. NEP89 quenched the two films, and PET-MAD relaxed them, and then, with every mass set to 25 u, melted the middle of the stack at 5000 K, held it at 3200 K for 4.5 ps, cooled it to 1400 K in 9 ps and then to 100 K, and relaxed it. r²SCAN at 500 eV (PAW, Γ point, dipole correction) then relaxed it for up to 12 steps, towards 0.12 eV/Å. Atoms tagged 0 stayed where the potentials put them, and those tagged 2 moved as one body. The undoped stacks' and crystalline oxides' values were calculated beforehand in the DFT code, with the same PAW files. A threshold shift is the vacuum step of a blank, which is the same stack with a layer of HfO₂, less this stack's. The blank's layer has as many cations as this one. What HSE06 adds to the blank is taken from a blank with eight. No cell was tested for whether bonds still join the silica to the hafnia.", "check_against_measurements": "At this dose the method failed its check. With La, Al and Y, mean shifts from the blank were 0.165 V off, where predicting no shift gives 0.166, though the three came out in the measured order. From the stack with no layer, which wasn't the check's zero, they were 0.05 V off. The measured values were interpolated or scaled from other doses, and the other elements and quantities are unchecked at this one. Measured with Y alone, in other stacks: −0.14 V for 0.1 nm of its oxide, and −0.22 V for 0.7 nm (Zheng et al., IEEE Transactions on Electron Devices, 2022).", "limits": "There is no silicon channel, gate metal or fixed charge, and the layer was put at the interface by hand. The potentials have no explicit long-range electrostatics. PET-MAD's energies favour large dipoles more than r²SCAN's do, so it probably exaggerates differences between layers. The slab's free faces can set its gap. The melt's height is fixed by an assumed volume for each oxide, which the added thickness mostly repeats.", "note": "This is one small glass. Its step scatters from glass to glass by 0.6 to 1.2 V, depending on the layer, so only the mean of many is a prediction. A state's shares are as the DFT code divides it among the atoms, and another division would give other shares.", "zero_of_the_shifts": "The blank only adds HfO₂ to HfO₂, which should shift nothing, yet its vacuum step lies 0.21 ± 0.05 V from that of the stack with no layer, for an unknown cause. So the zero of these shifts is unsure by about that much, and those from the blank were mostly more negative than the measured ones. This layer's mean shift is negative from the blank and positive from the stack with no layer, so the calculation doesn't show which way it moves a threshold.", "threshold_shift_of_all_cells_V": {"mean": -0.165, "standard_error": 0.071, "cells": 128, "mean_from_the_stack_with_no_layer": 0.048}, "r2SCAN": {"vacuum_step_hafnia_less_silica_eV": -1.706, "slab_gap_eV": 3.552, "highest_filled_state_shares": {"Si": 0.08, "O": 0.92, "Hf": 0.0, "Y": 0.0}, "lowest_empty_state_shares": {"Si": 0.0, "O": 0.39, "Hf": 0.6, "Y": 0.0}, "threshold_shift_V": 0.05, "largest_force_left_eV_per_angstrom": 0.039, "dopants": {"Y": {"effective_coordination_number": 5.08, "oxygen_bond_angstrom": 2.236, "share_of_its_oxygens_on_Si": 0.2, "share_of_its_oxygens_on_Hf": 0.9}}, "Si_O_Si_bridges": 43, "oxygens_on_one_Si": 10, "O_O_bonds": 0}, "structure_from_the_learned_potentials": {"cell_angstrom": [10.5, 10.5, 28.0], "elements": "Si O O Si O O Si O O O O O O O O O O O Si Si O Si O O O O Si Si O O Si O O Si Si O Si O Si Si O O O O Si Si O O O O O O O Si Si O O O Si Si Si O O Si O O O Si O O O Si O O O O Hf O O O O Hf O O O O Hf O O O O O O Hf O Hf O O Hf O O O O Hf Hf Hf Hf Hf O Hf Hf Hf Hf O Hf Hf Hf O Hf O O O O Hf O Hf O O O O O O O O O O Hf O O Hf O Hf O O O O O Y Y Y O O Y O", "tags": "0010011010001101100100001001101110110010011110000110110111001001011101011112112111121122221212222122122211212111212211221112211122121222112221121111111111", "positions_angstrom": [[9.808, 4.388, 6.15], [6.827, 3.411, 7.943], [10.135, 6.815, 12.064], [0.954, 9.727, 6.597], [6.502, 7.398, 5.601], [4.844, 6.776, 10.083], [2.944, 4.459, 9.266], [2.878, 5.903, 8.505], [8.536, 7.52, 9.947], [0.759, 0.532, 5.611], [5.803, 4.938, 6.153], [9.678, 7.114, 7.605], [6.163, 2.513, 15.641], [4.567, 0.468, 11.481], [9.866, 4.404, 7.764], [3.07, 8.377, 9.362], [0.372, 2.797, 14.18], [4.779, 7.23, 7.438], [6.358, 0.833, 6.585], [8.834, 0.275, 11.295], [8.28, 4.0, 5.755], [10.03, 7.358, 6.042], [0.396, 3.266, 5.657], [7.738, 0.859, 7.484], [5.947, 4.567, 10.498], [0.888, 8.255, 5.916], [6.811, 3.658, 6.347], [9.736, 7.939, 10.971], [2.042, 10.191, 11.028], [4.859, 0.7, 7.301], [10.413, 3.522, 8.983], [2.333, 7.877, 12.036], [6.125, 2.092, 12.923], [3.263, 0.778, 7.735], [5.834, 3.452, 9.293], [3.267, 4.79, 10.862], [3.914, 7.117, 8.781], [10.159, 9.804, 7.619], [5.981, 1.252, 11.521], [6.037, 6.415, 6.796], [4.265, 3.652, 8.762], [9.342, 4.105, 12.582], [6.064, 2.085, 10.116], [1.523, 3.714, 9.094], [4.772, 5.528, 11.116], [0.844, 1.93, 6.462], [7.196, 6.24, 7.955], [6.655, 10.052, 5.604], [10.175, 5.834, 5.475], [2.585, 2.185, 11.726], [9.535, 3.11, 10.136], [2.39, 1.992, 7.025], [0.581, 8.188, 10.095], [3.093, 0.913, 10.918], [7.415, 8.677, 5.998], [9.141, 0.422, 9.708], [9.533, 1.392, 12.231], [3.226, 1.093, 9.296], [9.21, 0.554, 8.131], [8.287, 7.394, 8.373], [9.552, 5.624, 13.192], [6.299, 2.237, 5.74], [8.869, 8.301, 5.354], [2.054, 8.626, 10.632], [10.222, 1.77, 7.661], [8.355, 2.281, 14.385], [7.234, 0.237, 11.491], [6.778, 1.704, 14.392], [7.6, 8.695, 7.64], [9.374, 9.314, 11.744], [2.43, 9.941, 7.265], [9.516, 2.634, 13.268], [7.927, 10.361, 16.934], [9.414, 5.368, 14.891], [5.048, 8.272, 17.539], [6.3, 8.956, 22.635], [8.062, 1.134, 18.494], [6.265, 5.678, 18.896], [2.802, 8.959, 22.637], [2.874, 0.406, 18.837], [7.97, 4.951, 16.985], [1.412, 7.44, 13.751], [4.48, 5.588, 16.856], [4.547, 6.553, 20.632], [1.064, 10.337, 16.931], [4.693, 5.824, 12.693], [4.545, 2.556, 22.209], [9.798, 6.517, 22.594], [1.049, 9.278, 20.824], [2.799, 3.704, 22.646], [5.921, 7.697, 14.941], [6.296, 1.263, 22.58], [2.994, 7.57, 15.019], [2.799, 10.393, 21.103], [1.041, 1.308, 20.624], [6.301, 10.394, 21.107], [4.545, 1.303, 20.623], [2.798, 5.253, 18.932], [9.8, 10.398, 21.11], [9.8, 8.961, 22.641], [9.791, 5.251, 19.026], [4.55, 9.276, 20.818], [8.049, 1.307, 20.627], [4.55, 7.81, 22.213], [7.614, 6.33, 15.137], [8.221, 6.386, 18.42], [1.046, 2.556, 22.214], [2.784, 4.259, 16.902], [6.294, 3.704, 22.636], [0.996, 6.454, 18.533], [6.067, 3.975, 16.951], [0.902, 1.208, 18.346], [8.052, 7.81, 22.214], [6.149, 5.03, 15.086], [6.297, 5.144, 21.113], [2.798, 5.145, 21.119], [4.518, 6.188, 14.657], [6.612, 0.11, 14.639], [1.05, 7.812, 22.219], [9.797, 1.265, 22.584], [3.206, 4.454, 14.907], [9.933, 7.662, 18.232], [7.82, 7.688, 16.742], [9.799, 5.147, 21.12], [8.052, 6.556, 20.632], [4.415, 6.723, 18.53], [9.801, 0.036, 19.018], [4.731, 0.157, 16.744], [8.05, 4.03, 20.826], [8.053, 9.278, 20.821], [1.542, 2.724, 17.146], [2.799, 6.517, 22.59], [8.068, 6.411, 13.242], [2.795, 1.262, 22.574], [1.048, 4.031, 20.832], [6.302, 6.514, 22.584], [6.3, 9.348, 16.187], [9.586, 2.259, 17.791], [4.544, 4.027, 20.821], [8.047, 2.558, 22.214], [9.796, 3.707, 22.646], [4.764, 1.276, 18.437], [4.264, 3.083, 17.655], [1.045, 6.558, 20.636], [2.549, 7.754, 18.312], [1.063, 5.371, 16.851], [6.288, 0.076, 19.049], [9.742, 9.136, 16.657], [3.004, 9.293, 16.888], [2.116, 3.746, 13.08], [0.904, 5.536, 13.521], [6.624, 2.56, 18.338], [10.06, 3.752, 16.246], [0.105, 8.358, 14.844]]}, "structure_after_r2SCAN": {"cell_angstrom": [10.5, 10.5, 28.0], "elements": "Si O O Si O O Si O O O O O O O O O O O Si Si O Si O O O O Si Si O O Si O O Si Si O Si O Si Si O O O O Si Si O O O O O O O Si Si O O O Si Si Si O O Si O O O Si O O O Si O O O O Hf O O O O Hf O O O O Hf O O O O O O Hf O Hf O O Hf O O O O Hf Hf Hf Hf Hf O Hf Hf Hf Hf O Hf Hf Hf O Hf O O O O Hf O Hf O O O O O O O O O O Hf O O Hf O Hf O O O O O Y Y Y O O Y O", "tags": "0010011010001101100100001001101110110010011110000110110111001001011101011112112111121122221212222122122211212111212211221112211122121222112221121111111111", "positions_angstrom": [[9.808, 4.388, 6.15], [6.827, 3.411, 7.943], [10.279, 6.702, 11.945], [0.954, 9.727, 6.597], [6.502, 7.398, 5.601], [4.857, 6.738, 10.052], [2.927, 4.444, 9.245], [2.878, 5.903, 8.505], [8.546, 7.466, 9.944], [0.759, 0.532, 5.611], [5.803, 4.938, 6.153], [9.678, 7.114, 7.605], [6.171, 2.311, 15.459], [4.619, 0.272, 11.374], [9.866, 4.404, 7.764], [3.101, 8.404, 9.303], [0.449, 2.63, 14.106], [4.779, 7.23, 7.438], [6.358, 0.833, 6.585], [8.87, 0.141, 11.259], [8.28, 4.0, 5.755], [10.03, 7.358, 6.042], [0.396, 3.266, 5.657], [7.738, 0.859, 7.484], [5.981, 4.499, 10.47], [0.888, 8.255, 5.916], [6.811, 3.658, 6.347], [9.783, 7.856, 10.924], [2.03, 10.136, 11.005], [4.859, 0.7, 7.301], [10.388, 3.45, 8.941], [2.434, 7.784, 11.891], [6.14, 1.981, 12.778], [3.263, 0.778, 7.735], [5.831, 3.4, 9.268], [3.284, 4.747, 10.838], [3.914, 7.117, 8.781], [10.159, 9.804, 7.619], [6.003, 1.113, 11.401], [6.037, 6.415, 6.796], [4.265, 3.652, 8.762], [9.556, 3.951, 12.415], [6.027, 1.993, 10.03], [1.498, 3.694, 9.104], [4.803, 5.466, 11.045], [0.844, 1.93, 6.462], [7.196, 6.24, 7.955], [6.655, 10.052, 5.604], [10.175, 5.834, 5.475], [2.723, 2.067, 11.705], [9.455, 2.97, 10.025], [2.39, 1.992, 7.025], [0.594, 8.162, 10.015], [3.148, 0.791, 10.88], [7.415, 8.677, 5.998], [9.18, 0.306, 9.688], [9.616, 1.239, 12.168], [3.226, 1.07, 9.287], [9.21, 0.554, 8.131], [8.287, 7.394, 8.373], [9.72, 5.473, 13.022], [6.299, 2.237, 5.74], [8.869, 8.301, 5.354], [2.064, 8.592, 10.551], [10.222, 1.77, 7.661], [8.385, 2.229, 14.221], [7.268, 0.121, 11.39], [6.844, 1.566, 14.208], [7.6, 8.695, 7.64], [9.403, 9.191, 11.746], [2.43, 9.941, 7.265], [9.612, 2.506, 13.16], [8.127, 10.177, 16.626], [9.586, 5.234, 14.709], [5.242, 8.055, 17.288], [6.506, 8.667, 22.338], [8.262, 0.903, 18.212], [6.451, 5.405, 18.618], [3.008, 8.669, 22.34], [3.076, 0.142, 18.562], [8.151, 4.718, 16.74], [1.555, 7.279, 13.587], [4.642, 5.377, 16.645], [4.752, 6.264, 20.336], [1.263, 10.114, 16.647], [4.776, 5.763, 12.608], [4.751, 2.266, 21.912], [10.004, 6.228, 22.297], [1.254, 8.988, 20.527], [3.004, 3.415, 22.349], [6.093, 7.519, 14.727], [6.502, 0.973, 22.283], [3.132, 7.413, 14.869], [3.005, 10.104, 20.806], [1.247, 1.018, 20.327], [6.506, 10.104, 20.81], [4.75, 1.013, 20.326], [2.978, 5.014, 18.672], [10.006, 10.108, 20.813], [10.006, 8.671, 22.344], [9.999, 4.982, 18.718], [4.755, 8.986, 20.521], [8.255, 1.017, 20.33], [4.756, 7.52, 21.916], [7.76, 6.138, 14.909], [8.415, 6.146, 18.153], [1.252, 2.266, 21.917], [2.962, 4.015, 16.716], [6.499, 3.415, 22.34], [1.188, 6.236, 18.259], [6.227, 3.787, 16.753], [1.102, 0.952, 18.074], [8.257, 7.52, 21.917], [6.303, 4.839, 14.891], [6.503, 4.855, 20.816], [3.003, 4.855, 20.822], [4.664, 6.032, 14.544], [6.764, -0.042, 14.398], [1.255, 7.522, 21.922], [10.002, 0.976, 22.287], [3.376, 4.261, 14.74], [10.12, 7.42, 18.001], [7.996, 7.479, 16.534], [10.004, 4.858, 20.823], [8.258, 6.266, 20.335], [4.595, 6.526, 18.278], [9.995, -0.247, 18.712], [4.898, -0.065, 16.457], [8.255, 3.74, 20.53], [8.259, 8.989, 20.524], [1.718, 2.501, 16.927], [3.005, 6.227, 22.293], [8.197, 6.191, 13.018], [3.0, 0.973, 22.278], [1.254, 3.742, 20.535], [6.508, 6.224, 22.287], [6.483, 9.171, 15.938], [9.794, 2.02, 17.57], [4.75, 3.737, 20.524], [8.253, 2.269, 21.917], [10.002, 3.417, 22.349], [4.966, 1.031, 18.153], [4.446, 2.872, 17.494], [1.25, 6.269, 20.339], [2.744, 7.525, 18.05], [1.276, 5.174, 16.581], [6.492, -0.199, 18.745], [9.914, 8.932, 16.456], [3.183, 9.063, 16.6], [2.215, 3.596, 13.008], [1.057, 5.391, 13.35], [6.823, 2.31, 18.072], [10.218, 3.603, 16.1], [0.216, 8.174, 14.625]]}, "run_times": ["melt and quench of 2 cells with the learned potential PET-MAD, 64 runs (154 atoms): 2,004 to 4,438 s each on 4 vCPUs (AMD EPYC, Intel Xeon).", "r²SCAN relaxation, 128 runs (154 atoms): 98 to 738 s each on 16 vCPUs (AMD EPYC, Intel Xeon).", "HSE06 single point, 4 runs (154 atoms): 364 to 607 s each on 16 vCPUs (AMD EPYC)."]}